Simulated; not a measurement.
{"formula": "ICl2", "space_group": "P1", "property": "relaxed structure and formation energy", "method": {"name": "r²SCAN+rVV10", "program": "dft", "known_error": "On crystals of molecules or chains in our tests, it missed measured formation enthalpies by 0.07 eV per atom and volumes by 3% on average. Its competing phases and elements may have used any of our builds. Put on one zero, their energies agreed within 0.13 meV per atom in nine of ten, but about one magnetic run in fifty ended in another state."}, "notes": ["The values with spin–orbit coupling rest on a further run, with no atom moved. All the others leave it out.", "The hull is built from a list of measured and predicted phases of these elements, in the same method. Most of those were relaxed by a learned potential and then loosely by DFT, which in a few left the potential's cell as it was.", "A label such as I1 counts that element's sites, in the structure's order.", "The formation energy is relative to solid I₂ and Cl₂ molecules.", "The gap of a halide in r²SCAN+rVV10 is typically 25 to 35% too narrow, by our tests.", "With spin–orbit coupling a gap in r²SCAN+rVV10 is usually too narrow, so it needn't be nearer the real one than the gap without."], "caution": "Some of these results are doubtful; see the notes after them.", "values": {"formation_energy_eV_per_atom": -0.298, "energy_above_hull_meV_per_atom": 22, "cohesive_energy_eV_per_atom": 1.66, "band_gap_eV": 1.98, "gap_is_direct": false, "least_direct_gap_eV": 2.0, "density_g_per_cm3": 3.21, "volume_Å3_per_atom": 34.15, "magnetic_order": "none", "formation_energy_with_spin_orbit_eV_per_atom": -0.303, "band_gap_with_spin_orbit_eV": 1.75, "least_direct_gap_with_spin_orbit_eV": 1.82, "dimensions_of_bonding": 1, "is_polar": true, "nearest_neighbours_Å": {"I–Cl": 2.4}, "neighbours": {"I1": "4 Cl (2 at 2.40, 1 at 2.69 and 1 at 2.73 Å, the nearest two 96° apart)", "I2": "2 Cl at 2.55 and 2.56 Å (177° apart)", "Cl1": "1 I at 2.40 Å", "Cl2": "2 I at 2.56 and 2.69 Å (110° apart)", "Cl3": "1 I at 2.40 Å", "Cl4": "2 I at 2.55 and 2.73 Å (106° apart)"}, "lowest_mixture_of_other_formulas": [{"formula": "ICl3", "space_group": "P-1", "share_of_atoms": 0.667, "formation_energy_eV_per_atom": -0.355, "structure_is_from": "the Materials Project"}, {"formula": "ICl", "space_group": "P2_1/c", "share_of_atoms": 0.333, "formation_energy_eV_per_atom": -0.251, "structure_is_from": "the Materials Project"}], "energy_above_that_mixture_meV_per_atom": 22}, "structure": {"cell": {"a": 4.178, "b": 6.884, "c": 7.562, "alpha": 83.87, "beta": 91.15, "gamma": 71.62}, "sites": [["I", "1a", 0, 0, 0], ["I", "1a", 0.1638, 0.7002, 0.5247], ["Cl", "1a", 0.0838, 0.2558, 0.7811], ["Cl", "1a", 0.4221, 0.7029, 0.8341], ["Cl", "1a", 0.6464, 0.2378, 0.1796], ["Cl", "1a", 0.9172, 0.6791, 0.2193]], "relaxed_in": "r²SCAN+rVV10", "before_relaxation": {"source": "a calculated one from the Open Quantum Materials Database", "space_group": "P1", "cell": {"a": 5.003, "b": 6.674, "c": 7.466, "alpha": 80.31, "beta": 85.19, "gamma": 78.18}, "sites": [["I", "1a", 0, 0, 0], ["I", "1a", 0.1843, 0.7104, 0.5238], ["Cl", "1a", 0.0435, 0.3066, 0.7845], ["Cl", "1a", 0.4001, 0.7824, 0.8066], ["Cl", "1a", 0.6412, 0.1815, 0.1843], ["Cl", "1a", 0.9837, 0.6324, 0.2489]]}}, "notes_on_the_results": {"notes": ["DFT reaches this structure both by itself and after a learned potential has taken the relaxation's first steps. No distortion of lower symmetry was looked for, except any that an order of spins or orbitals brings, so the crystal may be unstable against one.", "The crystal's relaxation moved far from the starting structure.", "Through its 4 Cl, I1 shares corners with 2 I (I–Cl–I 106 to 110°). Through its 2 Cl, I2 shares corners with 2 I (I–Cl–I 106 to 110°).", "The strongest bonds, judged by their lengths, form chains, and the shortest contact between those is Cl–Cl at 3.50 Å.", "Learned potentials relaxed some other structures of this formula and put them higher, and DFT didn't calculate them, so one may still be lower.", "No moments survive from a start with parallel spins.", "The band gap is indirect, from a point near k = (−0.06, 0.32, 0.25) to the zone-boundary point k = (0, 0.5, 0.5). At their nearest, the two edges' k-points lie 0.26 Å⁻¹ apart. The least direct gap lies at the zone-boundary point k = (0, 0.5, 0.5). Here k is in the reciprocal axes of the conventional cell."]}, "run_times": {"relaxation_and_ground_state": ["The learned potential PET-MAD, first guess at the structure, which DFT may not use (6 atoms): 13 s on 4 vCPUs (Intel Xeon).", "r²SCAN+rVV10 single point, 3 runs (6 atoms): from 6 s (30 k-points) to 19 s (45 k-points, spin-polarised) on 4 vCPUs, summing to 42 s.", "r²SCAN+rVV10 relaxation, 3 runs (6 atoms): from 10 s (48 k-points, 5 steps) to 17 s (48 k-points, 14 steps) on 16 vCPUs (AMD EPYC), summing to 42 s.", "r²SCAN+rVV10 relaxation, 2 runs (6 atoms, 30 k-points): 13 s (6 steps) and 22 s (11 steps) on 4 vCPUs (AMD EPYC).", "r²SCAN+rVV10 single point with band energies (6 atoms, 48 k-points, bands at 180 k-points): 8 s on 16 vCPUs (AMD EPYC).", "r²SCAN+rVV10 single point with band energies, 2 runs (6 atoms, 48 k-points): 11 s (bands at 15 k-points) and 17 s (bands at 46 k-points) on 4 vCPUs (Intel Xeon).", "r²SCAN+rVV10+SOC single point with band energies, 2 runs (6 atoms, 30 k-points): 8 s (bands at 15 k-points) and 9 s (with a search for the band edges over many further k-points) on 16 vCPUs (AMD EPYC).", "Together these used 26 vCPU-minutes."]}}